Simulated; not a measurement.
{"material": "amorphous SiO₂/largely crystalline HfO₂ with an oxide layer of 50% Gd and 50% Zr", "family": "dipole layers between amorphous silica and largely crystalline hafnia", "design": {"dopant": "Gd", "codopant": "Zr", "share": 50}, "added_cations_1e14_per_cm2": {"Gd": 3.63, "Zr": 3.63}, "method": "Learned potentials made this structure. NEP89 quenched the two films, and PET-MAD relaxed them, and then, with every mass set to 25 u, melted the middle of the stack at 5000 K, held it at 3200 K for 4.5 ps, cooled it to 1400 K in 9 ps and then to 100 K, and relaxed it. r²SCAN in VASP at 420 eV (PAW, Γ point, dipole correction) then relaxed it for up to 12 steps, towards 0.12 eV/Å. Atoms tagged 0 stayed where the potentials put them, and those tagged 2 moved as one body. A threshold shift is the vacuum step of a blank, which is the same stack with a layer of HfO₂, less this stack's. The learned potential is poor for open 4f shells, so it melted Y in place of Gd, and only the DFT relaxation tells the two apart. There Gd is trivalent, with its 4f electrons held in the core, so their levels are left out of the gap. Our DFT code has no PAW file of Eu, Gd or Yb with 4f in the core, so VASP calculated these cells. The undoped ones are our DFT code's.", "check_against_measurements": "This method missed its check: for six elements, differences between mean shifts were 0.32 V off, where 0.25 was allowed and predicting no change gives 0.44. That supports a large change's direction, and not its size. The other quantities are unchecked. Measured with Gd alone, in other stacks: about −0.35 V from a cap of unknown dose, though +0.11 V without the gate's silicon overlayer (Caraveo-Frescas et al., Applied Physics Letters, 2012). No measured shift was compared for Zr.", "limits": "There is no silicon channel, gate metal or fixed charge, and the layer was put at the interface by hand. The potentials have no explicit long-range electrostatics. PET-MAD's energies favour large dipoles more than r²SCAN's do, so it probably exaggerates differences between layers. The slab's free faces can set its gap. The melt's height is fixed by an assumed volume for each oxide, which the added thickness mostly repeats.", "note": "This is one small glass. Its step scatters from glass to glass by 0.6 to 1.2 V, depending on the layer, so only the mean of many is a prediction. A state's shares are of its weight inside VASP's PAW spheres, and another division would give other shares.", "zero_of_the_shifts": "The blank only adds HfO₂ to HfO₂, which should shift nothing, yet its vacuum step lies 0.26 ± 0.05 V from that of the stack with no layer, for an unknown cause. So the zero of these shifts is unsure by about that much, and those from the blank were mostly more negative than the measured ones. This layer's mean shift is negative from the blank and positive from the stack with no layer, so the calculation doesn't show which way it moves a threshold.", "threshold_shift_of_all_cells_V": {"mean": -0.202, "standard_error": 0.063, "cells": 128, "mean_from_the_stack_with_no_layer": 0.063}, "r2SCAN": {"vacuum_step_hafnia_less_silica_eV": -1.144, "slab_gap_eV": 4.173, "highest_filled_state_shares": {"O": 0.92, "Si": 0.0, "Hf": 0.01, "Gd": 0.02, "Zr": 0.04}, "lowest_empty_state_shares": {"O": 0.15, "Si": 0.0, "Hf": 0.82, "Gd": 0.0, "Zr": 0.03}, "threshold_shift_V": -0.647, "largest_force_left_eV_per_angstrom": 0.181, "dopants": {"Gd": {"effective_coordination_number": 5.13, "oxygen_bond_angstrom": 2.291, "share_of_its_oxygens_on_Si": 0.41, "share_of_its_oxygens_on_Hf": 0.47}, "Zr": {"effective_coordination_number": 5.04, "oxygen_bond_angstrom": 2.072, "share_of_its_oxygens_on_Si": 0.2, "share_of_its_oxygens_on_Hf": 0.65}}, "Si_O_Si_bridges": 43, "oxygens_on_one_Si": 10, "O_O_bonds": 0}, "structure_from_the_learned_potentials": {"cell_angstrom": [10.5, 10.5, 29.0], "elements": "O O Si O Si O Si O O O O Si O Si O O Si O O O O O O Si O O O O Si O O O Si Si Si O O Si O O Si O Si O O Si Si O O Si O Si Si O Si Si O O O O O O O O O O O Si O O Si Si Hf O O Hf O Hf Hf O O O O O O Hf O Hf O O O O O Hf Hf O Hf Hf O O Hf Hf O O Hf Hf Hf O O Hf O Hf O O O O O O Hf Hf O O O Hf O Hf O O O O O O O O O O O O Hf O O O Hf Hf Gd O O Zr O O O O Zr O Zr Gd O O O O Zr O Gd O Gd O", "tags": "1110001100010010101011111100111101111010010011000101000010111001101101012222221122122222112122221221112112112121112222121212112111211111211211211111111111111111111111", "positions_angstrom": [[8.495, 6.309, 15.452], [3.766, 5.491, 9.884], [4.889, 5.604, 11.006], [10.055, 2.446, 9.086], [4.059, 4.326, 6.136], [10.076, 6.903, 7.927], [4.06, 7.967, 13.013], [7.959, 9.11, 16.293], [9.13, 8.247, 6.049], [6.52, 6.773, 7.89], [8.006, 0.011, 5.981], [5.106, 9.537, 10.688], [5.602, 4.932, 6.07], [1.937, 6.441, 5.828], [1.711, 6.848, 9.619], [5.473, 0.71, 6.718], [0.642, 10.345, 14.787], [7.048, 4.171, 8.123], [4.543, 6.609, 12.225], [9.766, 10.467, 7.834], [8.988, 0.365, 10.29], [5.539, 8.136, 9.974], [3.954, 10.19, 9.804], [3.402, 1.215, 9.64], [6.375, 5.565, 10.323], [0.116, 3.625, 11.447], [3.003, 5.303, 5.29], [2.064, 6.485, 7.453], [8.784, 7.741, 11.443], [1.846, 0.594, 13.977], [1.252, 4.381, 9.103], [2.429, 7.994, 13.016], [3.913, 1.186, 6.562], [10.392, 3.832, 9.878], [7.399, 4.417, 9.711], [6.386, 0.04, 10.814], [1.176, 10.466, 16.32], [9.46, 9.825, 6.344], [7.013, 3.143, 10.678], [7.665, 1.368, 8.175], [1.809, 9.397, 6.085], [8.172, 7.822, 9.872], [6.841, 5.403, 7.067], [6.835, 9.361, 8.094], [8.379, 6.407, 12.178], [7.899, 0.025, 11.426], [6.793, 7.977, 8.949], [0.389, 10.054, 5.56], [3.007, 0.001, 5.853], [5.563, 2.785, 11.336], [3.948, 2.685, 5.844], [2.547, 5.354, 8.823], [1.074, 7.456, 8.288], [0.328, 6.162, 5.523], [9.141, 1.09, 8.85], [9.542, 6.713, 6.401], [4.185, 3.486, 19.033], [3.537, 4.511, 7.616], [4.668, 2.145, 10.175], [4.785, 4.164, 11.831], [8.991, 4.724, 9.75], [3.166, 1.264, 8.008], [1.465, 8.93, 7.648], [0.322, 8.72, 14.414], [4.555, 9.244, 12.161], [2.218, 7.992, 5.323], [10.424, 7.997, 11.78], [7.039, 1.582, 13.731], [8.254, 5.712, 6.288], [2.197, 1.553, 10.628], [6.946, 0.243, 7.224], [0.834, 7.695, 13.109], [9.679, 8.657, 23.273], [2.675, 2.16, 21.704], [7.924, 4.564, 23.7], [7.928, 0.75, 22.184], [9.673, 2.162, 21.701], [4.426, 0.75, 22.188], [4.522, 4.727, 17.434], [9.49, 3.795, 17.84], [2.675, 7.407, 21.688], [0.927, 9.802, 23.705], [7.883, 8.715, 19.588], [7.93, 9.806, 23.706], [9.677, 4.88, 21.885], [6.178, 8.658, 23.277], [6.176, 10.134, 21.895], [0.928, 5.995, 22.168], [6.294, 0.839, 18.107], [7.972, 1.012, 20.012], [4.424, 9.805, 23.71], [0.865, 6.217, 19.907], [9.682, 7.408, 21.685], [2.677, 3.413, 23.286], [6.176, 3.416, 23.281], [7.925, 2.12, 23.657], [2.649, 2.384, 19.645], [9.675, 3.414, 23.283], [9.678, 10.134, 21.889], [2.816, 5.822, 18.176], [1.553, 4.878, 14.974], [7.835, 4.961, 18.431], [4.428, 2.118, 23.661], [5.915, 8.842, 17.778], [6.049, 7.5, 19.514], [0.927, 0.749, 22.183], [9.63, 2.36, 19.533], [1.652, 3.661, 16.698], [0.927, 7.359, 23.643], [9.722, 7.668, 19.629], [0.927, 4.558, 23.701], [0.847, 5.071, 18.062], [2.689, 1.114, 18.086], [4.453, 8.757, 19.861], [6.177, 4.881, 21.88], [7.93, 7.365, 23.639], [6.172, 2.16, 21.701], [2.679, 4.878, 21.887], [2.747, 7.437, 19.556], [7.928, 5.998, 22.166], [9.898, 8.939, 17.934], [4.428, 4.562, 23.702], [7.836, 6.228, 20.038], [2.676, 8.656, 23.276], [0.867, 0.986, 19.994], [7.945, 10.072, 18.137], [0.922, 2.115, 23.658], [2.682, 8.941, 18.114], [4.457, 6.287, 20.107], [6.414, 3.63, 17.887], [6.179, 7.411, 21.687], [0.951, 8.728, 19.89], [0.982, 3.498, 19.483], [6.056, 6.092, 17.952], [9.457, 6.384, 18.042], [7.947, 3.536, 19.882], [4.43, 7.364, 23.639], [4.573, 3.16, 15.991], [6.237, 2.316, 19.477], [2.677, 10.132, 21.892], [0.793, 6.262, 16.344], [4.458, 1.083, 20.037], [4.427, 5.997, 22.166], [1.037, 10.142, 18.378], [2.944, 1.616, 15.842], [8.133, 9.09, 12.112], [4.815, 8.097, 14.437], [4.695, 4.227, 14.22], [2.626, 3.406, 13.858], [6.504, 0.309, 14.538], [6.377, 5.02, 14.092], [9.53, 1.046, 17.93], [5.89, 9.29, 15.626], [9.823, 0.719, 14.648], [4.405, 10.188, 18.389], [1.342, 2.231, 12.466], [5.706, 2.193, 12.879], [3.614, 5.437, 15.443], [7.728, 2.728, 14.626], [0.613, 6.206, 13.664], [9.635, 7.572, 16.182], [4.368, 10.438, 16.283], [8.53, 4.984, 13.729], [10.375, 3.78, 14.581], [9.45, 2.385, 15.935], [8.047, 1.182, 12.53]]}, "structure_after_r2SCAN": {"cell_angstrom": [10.5, 10.5, 29.0], "elements": "O O Si O Si O Si O O O O Si O Si O O Si O O O O O O Si O O O O Si O O O Si Si Si O O Si O O Si O Si O O Si Si O O Si O Si Si O Si Si O O O O O O O O O O O Si O O Si Si Hf O O Hf O Hf Hf O O O O O O Hf O Hf O O O O O Hf Hf O Hf Hf O O Hf Hf O O Hf Hf Hf O O Hf O Hf O O O O O O Hf Hf O O O Hf O Hf O O O O O O O O O O O O Hf O O O Hf Hf Gd O O Zr O O O O Zr O Zr Gd O O O O Zr O Gd O Gd O", "tags": "1110001100010010101011111100111101111010010011000101000010111001101101012222221122122222112122221221112112112121112222121212112111211111211211211111111111111111111111", "positions_angstrom": [[8.504, 6.033, 15.17], [3.783, 5.532, 9.827], [4.906, 5.517, 10.935], [10.055, 2.446, 9.086], [4.059, 4.326, 6.136], [10.076, 6.903, 7.927], [4.043, 7.812, 12.919], [7.958, 8.906, 16.006], [9.13, 8.247, 6.049], [6.52, 6.773, 7.89], [8.006, 0.011, 5.981], [5.077, 9.462, 10.664], [5.602, 4.932, 6.07], [1.937, 6.441, 5.828], [1.704, 6.84, 9.616], [5.473, 0.71, 6.718], [0.81, 10.123, 14.412], [7.048, 4.171, 8.123], [4.589, 6.448, 12.205], [9.766, 10.467, 7.834], [8.996, 0.317, 10.261], [5.52, 8.072, 9.946], [3.901, 10.103, 9.799], [3.355, 1.132, 9.627], [6.403, 5.516, 10.312], [0.032, 3.602, 11.451], [3.003, 5.303, 5.29], [2.064, 6.485, 7.453], [8.792, 7.692, 11.369], [2.202, 0.192, 13.803], [1.262, 4.375, 9.12], [2.432, 7.795, 12.789], [3.913, 1.186, 6.562], [10.399, 3.829, 9.874], [7.417, 4.379, 9.696], [6.378, -0.059, 10.774], [0.884, 10.438, 16.018], [9.46, 9.825, 6.344], [7.02, 3.082, 10.632], [7.665, 1.368, 8.175], [1.809, 9.397, 6.085], [8.176, 7.817, 9.823], [6.841, 5.403, 7.067], [6.835, 9.361, 8.094], [8.387, 6.36, 12.094], [7.894, -0.044, 11.378], [6.793, 7.977, 8.949], [0.389, 10.054, 5.56], [3.007, 0.001, 5.853], [5.563, 2.678, 11.256], [3.948, 2.685, 5.844], [2.546, 5.354, 8.806], [1.074, 7.456, 8.288], [0.328, 6.162, 5.523], [9.141, 1.09, 8.85], [9.542, 6.713, 6.401], [4.061, 3.177, 18.712], [3.537, 4.511, 7.616], [4.667, 2.009, 10.127], [4.744, 4.046, 11.683], [8.997, 4.714, 9.723], [3.166, 1.264, 8.008], [1.465, 8.93, 7.648], [0.374, 8.504, 14.205], [4.572, 9.117, 12.14], [2.218, 7.992, 5.323], [10.439, 7.897, 11.607], [6.985, 1.443, 13.663], [8.254, 5.712, 6.288], [2.125, 1.47, 10.566], [6.946, 0.243, 7.224], [0.854, 7.485, 12.89], [9.6, 8.333, 22.93], [2.597, 1.836, 21.361], [7.846, 4.24, 23.357], [7.849, 0.426, 21.842], [9.595, 1.838, 21.358], [4.348, 0.426, 21.845], [4.472, 4.501, 17.206], [9.442, 3.507, 17.526], [2.597, 7.084, 21.345], [0.848, 9.478, 23.362], [7.833, 8.397, 19.304], [7.852, 9.482, 23.363], [9.599, 4.556, 21.542], [6.099, 8.335, 22.934], [6.097, 9.811, 21.553], [0.85, 5.672, 21.825], [6.239, 0.574, 17.813], [7.892, 0.691, 19.707], [4.345, 9.481, 23.368], [0.77, 5.906, 19.598], [9.604, 7.084, 21.342], [2.599, 3.089, 22.943], [6.098, 3.092, 22.938], [7.846, 1.796, 23.314], [2.562, 2.073, 19.328], [9.597, 3.09, 22.94], [9.6, 9.81, 21.546], [2.718, 5.538, 17.9], [1.567, 4.649, 14.735], [7.78, 4.654, 18.102], [4.35, 1.794, 23.318], [5.92, 8.592, 17.533], [5.997, 7.194, 19.195], [0.849, 0.425, 21.84], [9.564, 2.078, 19.233], [1.579, 3.39, 16.418], [0.848, 7.036, 23.301], [9.663, 7.369, 19.314], [0.849, 4.234, 23.358], [0.752, 4.788, 17.775], [2.603, 0.802, 17.784], [4.36, 8.413, 19.523], [6.098, 4.557, 21.537], [7.851, 7.042, 23.296], [6.094, 1.837, 21.358], [2.6, 4.554, 21.544], [2.673, 7.145, 19.224], [7.849, 5.675, 21.823], [9.836, 8.659, 17.658], [4.35, 4.238, 23.359], [7.757, 5.9, 19.706], [2.598, 8.333, 22.933], [0.802, 0.669, 19.684], [7.882, 9.808, 17.913], [0.844, 1.791, 23.315], [2.587, 8.66, 17.772], [4.407, 5.955, 19.755], [6.289, 3.39, 17.675], [6.1, 7.087, 21.344], [0.897, 8.421, 19.568], [0.903, 3.182, 19.161], [6.025, 5.847, 17.614], [9.384, 6.102, 17.737], [7.892, 3.215, 19.545], [4.352, 7.041, 23.296], [4.609, 3.002, 15.73], [6.155, 2.022, 19.173], [2.598, 9.809, 21.549], [0.745, 5.986, 16.085], [4.378, 0.778, 19.72], [4.349, 5.673, 21.824], [0.966, 9.86, 18.076], [3.03, 1.426, 15.566], [8.181, 9.04, 12.084], [4.733, 7.845, 14.368], [4.692, 4.098, 13.975], [2.647, 3.158, 13.688], [6.421, 0.091, 14.291], [6.463, 4.679, 13.834], [9.457, 0.754, 17.691], [5.897, 9.06, 15.413], [10.21, 0.66, 13.848], [4.324, 9.889, 18.102], [1.137, 1.996, 12.447], [5.673, 2.115, 12.817], [3.571, 5.246, 15.228], [7.781, 2.402, 14.667], [0.635, 5.987, 13.415], [9.6, 7.33, 15.895], [4.352, 10.183, 16.055], [8.633, 4.705, 13.412], [10.457, 3.495, 14.262], [9.694, 1.99, 15.66], [7.988, 1.162, 12.426]]}, "run_times": ["melt and quench of 2 cells with the learned potential PET-MAD, 64 runs (166 atoms): 2,068 to 4,930 s each on 4 vCPUs (AMD EPYC, Intel Xeon).", "r²SCAN relaxation in VASP, 128 runs (166 atoms): 1,004 to 11,550 s each on 16 vCPUs (AMD EPYC, Intel Xeon).", "HSE06 single point in VASP, 4 runs (166 atoms): 1,607 to 2,056 s each on 16 vCPUs (AMD EPYC, Intel Xeon)."]}